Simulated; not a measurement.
{"formula": "K3NaTh2O6", "space_group": "C2/c", "property": "self-trapping of a carrier as a small polaron", "of": {"carrier": "electron"}, "method": {"name": "r²SCAN supercell at one k-point, searched from several distortions in PBEsol, with the carrier's self-interaction avoided by taking its energy from an orbital of the distorted, neutral cell and its forces from a run with a twentieth of it, and corrected for the cell's size", "program": "VASP 6.6.1, with our DFT code for the permittivities, and pydefect 0.10.1 for the correction", "known_error": "In 34 cases in oxides and halides, of which only three were free holes, it agreed with measurement on whether a carrier traps itself."}, "notes": ["A starting distortion around a single atom was calculated for K and Th, and for no other element.", "The values leave out spin–orbit coupling.", "The remaining notes are on the crystal's structure and ground state.", "The gap in r²SCAN is typically 20 to 30% too narrow, by our tests.", "With spin–orbit coupling a gap in r²SCAN is usually too narrow, so it needn't be nearer the real one than the gap without."], "values": {"trapping_energy_eV": 0.0}, "structure": {"cell": {"a": 6.292, "b": 10.904, "c": 12.613, "beta": 99.54}, "sites": [["K", "4c", 0.25, 0.25, 0], ["K", "8f", 0.2326, 0.0776, 0.4998], ["Na", "4e", 0, 0.9164, 0.25], ["Th", "4e", 0, 0.2506, 0.25], ["Th", "4e", 0, 0.5833, 0.25], ["O", "8f", 0.0991, 0.4166, 0.1517], ["O", "8f", 0.151, 0.2671, 0.6521], ["O", "8f", 0.1503, 0.0995, 0.1527]], "relaxed_in": "r²SCAN", "starting_structure": "a measured one from the Crystallography Open Database"}, "ground_state": {"method": "r²SCAN", "program": "our DFT code", "energy_above_hull_meV_per_atom": 3, "magnetic_order": "none"}, "notes_on_the_results": {"notes": ["The supercell has 72 atoms, and its images lie 10.9 Å apart. In that cell, at one mean-value k-point, away from Γ, VASP relaxed five starting distortions with PBEsol, and then with r²SCAN the lowest that stayed localised and the likeliest that didn't. In r²SCAN, at that k-point, the undistorted cell's lowest empty orbital is 59% on K, 21% on O, 15% on Th and 5% on Na, counting only what lies within spheres about the atoms, which would miss much of it if it is s-like. The electron's level is the energy of the lowest empty orbital of the distorted, neutral cell.", "A localised electron is only metastable, and costs 0.12 eV more than a free one at the conduction-band bottom. So the trapping energy is given as 0. Its level lies 0.82 eV below that edge, and the distortion costs 0.94 eV.", "38% of its orbital is on one Th, with 36% in all on three K nearby. The Th's 6 bonds to O, of 2.34 Å, lengthen by between 0.02 and 0.08 Å.", "These energies already include pydefect's correction for the cell's small size, mostly for the ions' polarisation beyond it. It lowers the electron's energy by 0.39 eV and deepens its level by 0.77 eV, but those parts depend on the supercell, and only the totals belong to the crystal. The correction uses a high-frequency permittivity of 2.9 to 3.3 by axis, and a static permittivity of 8.9 to 14.8 by axis."]}, "run_times": {"this_property": ["Our DFT code, r²SCAN single point (24 atoms, 30 k-points): 11 s on 4 vCPUs (AMD EPYC).", "Our DFT code, r²SCAN DFPT Γ-point phonons, permittivity and Born charges with their ground state (24 atoms, 30 k-points, further k-points of its own for the field's response): 64 s on 16 vCPUs (AMD EPYC).", "pydefect, finite-size charge corrections, 7 runs: 2 to 6 s each on 4 vCPUs (AMD EPYC), summing to 27 s."]}}